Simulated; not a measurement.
{"formula": "Mg6GeO8", "space_group": "Fm-3m", "property": "point defect", "of": {"defect": "Sb on Ge's site"}, "method": {"name": "DD-RSH-CAM supercell at one k-point, with the atoms held where r²SCAN left them after a search in PBEsol, and corrected for its size", "program": "VASP 6.6.1, with our DFT code for the band gap and the permittivities, and pydefect 0.10.1 for the correction", "known_error": "Seventeen donors' levels were 0.19 eV from measured ones on average, but the six deeper than 0.1 eV were 0.4 off and the worst 1.7."}, "notes": ["Charges from +1 to −1 were calculated, in a supercell of 90 atoms whose images lie 10.3 Å apart. There, at one mean-value k-point, away from Γ, VASP relaxed eight defect structures with PBEsol, and then, with r²SCAN, the best at each charge that the defect held. A relaxation stops, often at its first step in the second functional, once it is predicted to gain under 4 meV more in the first or 8 meV in the second, and that gain is counted. One that runs out of steps may have up to 50 meV left. The size correction (after Kumagai and Oba) uses a static permittivity of 8.7.", "VASP then ran DD-RSH-CAM on four of the defect's structures and on the perfect cell, with the atoms held. Those are the states that were stable in r²SCAN or might become so, and the hybrid hasn't tested any other charge. The valence-band top is the perfect cell's highest level, moved by r²SCAN's step from its k-point to the true top, and the gap of 8.3 eV is DD-RSH-CAM's by our DFT code. DD-RSH-CAM's share of exact exchange falls from 100% at short range to 33% at long range, which is the inverse of the crystal's electronic permittivity, and is half way between at 0.3 Å.", "Only the nearest neighbours are listed, so longer bonds may be left out.", "In our tests on nine oxides of Zn, Cd or main-group metals, DD-RSH-CAM's gap was always wider than the measured one, by 0.7 eV on average. So this gap may be too wide, and levels may lie nearer one edge or both than is given.", "The remaining notes are on the crystal's structure and ground state.", "The gap in r²SCAN is typically 20 to 30% too narrow, by our tests."], "caution": "Some of these results are doubtful; see the notes after them.", "values": {"host_band_gap_eV": 8.28, "stable_charges": [1, -1], "further_charges_may_be_stable": true, "transition_levels": [{"charges": "+1/-1", "above_valence_band_eV": 7.39, "below_conduction_band_eV": 0.89}]}, "structure": {"cell": {"a": 8.386}, "sites": [["Mg", "24d", 0, 0.25, 0.25], ["Ge", "4a", 0, 0, 0], ["O", "8c", 0.25, 0.25, 0.25], ["O", "24e", 0.2274, 0, 0]], "relaxed_in": "r²SCAN", "starting_structure": "a calculated one from the Alexandria database"}, "ground_state": {"method": "r²SCAN", "program": "our DFT code", "energy_above_hull_meV_per_atom": 11, "magnetic_order": "none"}, "notes_on_the_results": {"notes": ["As the Fermi level rises through the gap, the defect's charge goes from +1 to −1. (+1/−1) lies 7.39 eV above the valence-band top and 0.89 eV below the conduction-band bottom. It takes more than one electron at once (negative U), and there the charge 0 lies 0.15 eV higher.", "Counting from the valence-band top, the study from r²SCAN's energies, in HSE06's gap of 6.2 eV, has (+1/0) at 4.60 eV. That puts (+1/0) 1.58 eV below HSE06's conduction-band bottom. That study's energy at a charge of 0 isn't plain r²SCAN's, whose self-interaction tends to spread a carrier. The trapped electron's energy is taken from its orbital, as calculated in the same structure without that carrier. Not all of that study's levels are settled.", "At a charge of +1, it has 6 O at 1.98 Å, where Ge had 6 O at 1.91 Å. At a charge of −1, it has 6 O at 2.22 Å, where Ge had 6 O at 1.91 Å.", "With self-interaction taken out, the study in r²SCAN traps an electron 1.58 eV from the conduction-band bottom, at a charge of 0. Methods can differ by half an eV or more on such a carrier, even on one structure.", "No starting structure put a second electron into the first one's distortion, so a state with two may lie lower than any here, which would deepen its level or add one."]}, "run_times": {"this_property": ["Our DFT code, r²SCAN DFPT permittivity and Born charges with their ground state (15 atoms, 4×4×4 k-mesh, further k-points of its own for the field's response): 17 s on 4 vCPUs (Intel Xeon).", "Our DFT code, RPA@r²SCAN dielectric matrix at one q-point with its ground state (15 atoms, 4 k-points, 1,324 empty bands, 150 eV screening cutoff): 11 s on 16 vCPUs (AMD EPYC).", "Our DFT code, DD-RSH-CAM single point (15 atoms, 4×4×4 k-mesh): 14 s on 16 vCPUs (AMD EPYC).", "Our DFT code, DD-RSH-CAM's screened stand-in single point with band energies (15 atoms, 4×4×4 k-mesh, bands at 1 k-point): 19 s on 16 vCPUs (AMD EPYC).", "Our DFT code, r²SCAN single point (15 atoms, 4×4×4 k-mesh): 4 s on 4 vCPUs (AMD EPYC).", "Our DFT code, HSE06 single point with band energies (15 atoms, 4×4×4 k-mesh, bands at 1 k-point): 19 s on 16 vCPUs (AMD EPYC).", "Our DFT code, r²SCAN single point with band energies (15 atoms, 5×5×5 k-mesh, bands at 4 k-points): 4 s on 4 vCPUs (AMD EPYC).", "Our DFT code, r²SCAN DFPT Γ-point phonons, permittivity and Born charges with their ground state (15 atoms, 4×4×4 k-mesh, further k-points of its own for the field's response): 16 s on 16 vCPUs (AMD EPYC).", "pydefect, finite-size charge corrections, 14 runs: 2 to 4 s each on 4 vCPUs (AMD EPYC), summing to 41 s.", "Its runs, timed or not, include those on the perfect crystal, and the semilocal search for the defect's structures."]}}